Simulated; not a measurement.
{"formula": "Ba2Ag2SeS2", "space_group": "C2/m", "property": "effective masses", "method": {"name": "r²SCAN+rVV10 without spin–orbit coupling or phonons, as the bare bands' conductivity masses, averaged over each edge's carriers at 300 K", "program": "The DFT code and BoltzTraP2 26.3.1", "known_error": "In our tests against HSE06 with spin–orbit coupling, r²SCAN's mean masses were 8% off for the electrons of 12 semiconductors and 13% off for the holes of nine, which were mostly too light."}, "notes": ["A carrier's mass is the harmonic mean over directions.", "The distance to the next band is the least at one k-point, among the states within 0.1 eV of the edge.", "Coordinates of k are in the reciprocal axes of the conventional cell.", "The remaining notes are on the crystal's structure and ground state.", "r²SCAN+rVV10 puts Cu's and Ag's filled d levels too high, so such a compound's gap is typically 0.6 to 1.1 eV too narrow, and can close."], "values": {"electron_mass_mₑ": 0.36, "electron_masses_by_direction_mₑ": {"at 13° from the normal to the bc plane": 0.31, "along b": 0.33, "at 13° from c": 0.48}, "electron_density_of_states_mass_mₑ": 0.36, "effective_density_of_conduction_states_at_300_K_per_cm3": 5.5e+18, "conduction_bottom_at": "Γ", "distance_to_the_next_conduction_band_eV": 1.52, "hole_mass_mₑ": 0.92, "hole_masses_by_direction_mₑ": {"along b": 0.66, "at 8° from a": 0.73, "at 8° from the normal to the ab plane": 2.8}, "hole_density_of_states_mass_mₑ": 1.2, "effective_density_of_valence_states_at_300_K_per_cm3": 3.5e+19, "valence_top_at": "zone-boundary point k = (0, 0, 0.5)", "distance_to_the_next_valence_band_eV": 0.01}, "structure": {"cell": {"a": 14.774, "b": 4.441, "c": 6.268, "beta": 107.67}, "sites": [["Ag", "4i", 0.0912, 0, 0.6856], ["Ba", "4i", 0.3402, 0, 0.8073], ["Se", "2a", 0, 0, 0], ["S", "4i", 0.3249, 0, 0.3039]], "relaxed_in": "r²SCAN+rVV10", "starting_structure": "a calculated one from the Alexandria database"}, "ground_state": {"method": "r²SCAN+rVV10", "program": "dft", "energy_above_hull_meV_per_atom": 53, "magnetic_order": "none"}, "run_times": {"this_property": ["r²SCAN+rVV10 single point with band energies (7 atoms, 48 k-points, bands at 88 k-points): 12 s on 4 vCPUs (AMD EPYC).", "r²SCAN+rVV10 single point with band energies, 4 runs (7 atoms, 48 k-points): from 9 s (bands at 320 k-points) to 14 s (bands at 257 k-points) on 16 vCPUs (AMD EPYC), summing to 48 s.", "BoltzTraP2, band interpolation and Boltzmann transport (7 atoms, 3 bands, 603 irreducible k-points): 9 s on 4 vCPUs (AMD EPYC).", "Together these used 14 vCPU-minutes."]}}